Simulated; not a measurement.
{"title": "First ligand exchange, on hydroxylated monoclinic HfO₂(-111), with 2.3 terminal OH and 2.3 bridging OH per nm²: SiH₃(NiPr₂) binds at O–H and loses NiPr₂ as HNiPr₂", "sort": "first ligand exchange", "process": "Steps of this sort occur in a precursor's half-cycle of atomic layer deposition. These molecules and this surface are one of many combinations that were calculated for comparison, and need not be a working process.", "equation": "O–H* + SiH₃(NiPr₂) → O–SiH₃* + HNiPr₂", "notation": "A star marks what is bound to the surface. NiPr₂ is diisopropylamido.", "surface": "hydroxylated monoclinic HfO₂(-111), with 2.3 terminal OH and 2.3 bridging OH per nm²", "molecules": ["SiH₃(NiPr₂), (diisopropylamino)silane (DIPAS)", "HNiPr₂, diisopropylamine"], "series": [{"series": "on several surfaces: SiH₃(NiPr₂) binds at X–H and loses NiPr₂ as HNiPr₂", "what_changes": "the surface", "here": "hydroxylated monoclinic HfO₂(-111), with 2.3 terminal OH and 2.3 bridging OH per nm²"}, {"series": "on hydroxylated monoclinic HfO₂(-111), with 2.3 terminal OH and 2.3 bridging OH per nm²: SiH₃L binds at O–H and loses L as HL", "what_changes": "the ligand L", "here": "NiPr₂"}], "method": {"slab": "The slab was cut from the bulk crystal, with 3 trilayers, of which the lowest is held. Water was split on it, at places that were sought with the learned potential PET-MAD and ranked in r²SCAN+rVV10. Its back has the same ending, which is held too. The cell has r²SCAN+rVV10's own lattice constants. A terminal OH can lean over to bridge two Hf at almost no change of energy, so an adsorbate can move it. On the like face of ZrO₂ every OH is bridging. For this record DFT relaxed all but the 45 held atoms of the slab's 126 (Hf₃₆H₁₂O₇₈), in a periodic cell of 11.87 by 12.09 Å at 114° (1.31 nm²) that is 30 Å high.", "dft": "Plane-wave PAW DFT in our DFT code, with a cutoff of 540 eV (around which the plane waves fade out), the Γ point alone, Gaussian smearing of 0.01 eV and a dipole correction. Each gas is one molecule in a box, at the same cutoff. Structures were converged on r²SCAN+rVV10's own forces, to 0.03 eV/Å unless a doubt says otherwise, by our optimiser, in which a learned potential only chooses the next point. Each energy is then a single point with a search for lower electronic states, magnetic ones included. The values in HSE06-D3(BJ), rev-vdW-DF2, RPBE and ωB97M-V are such single points on r²SCAN+rVV10's structures, and not those methods' own minima or saddles. RPBE has no dispersion term, so can put a state that dispersion binds, as it does a large adsorbed molecule, far too high.", "search": "Paths were searched with the potential PET-MAD (PET-MAD-S 1.6, learned from r²SCAN without spin), with D3(BJ) added. From 8 choices of reacting atoms it relaxed 336 poses with the bonds half made, tried to climb from 48 of them to saddles, and drove the bonds from 30 other starts, and found 53 paths, repeats included. The choices were of these sorts: at an OH bonded to one Hf, with that group's own hydrogen; at an OH bonded to two Hf, with that group's own hydrogen; at an OH bonded to two Hf, with the proton of a neighbour, an OH bonded to one Hf; at an OH bonded to one Hf, with the proton of a neighbour, an OH bonded to two Hf; at an O atom bonded to three Hf, with the proton of a neighbour, an OH bonded to two Hf; at an O atom bonded to three Hf, with the proton of a neighbour, an OH bonded to one Hf. A second learned potential made 192 further searches for saddles and relaxed 200 poses of the adsorbed gas. 2 of the lowest paths were then tried in DFT. A path, or another reaction altogether, may exist.", "warnings": "The optimiser's points go through the program's interface for dynamics, which can warn of a trajectory's energy whenever the search jumps to an unrelated structure. A real change of electronic state at a given structure shows against its single point, and is then listed as a doubt."}, "known_errors": ["This sort of step missed our check against measurements. Against 4 measured apparent activation energies, of silanes with silica's OH and of water with Al–CH₃, with zero-point terms added, r²SCAN+rVV10 was off by 0.27 eV on average (31% of their mean size), and too low in 2. On the same structures the error was 0.26 eV (30%) in HSE06-D3(BJ), 0.28 eV (33%) in rev-vdW-DF2, 0.48 eV (56%) in RPBE. Of 5 differences over 0.3 eV between those cases, r²SCAN+rVV10 had the right sign in 3, and was off by 0.45 eV (55%) on average. One reference was measured in supercritical CO₂, and one is our slope through two measured rates. No barrier of a metal precursor, or on a nitride, was checked. As a rough test of energies, one molecule's ligand exchanges in r²SCAN+rVV10 released this share of a whole cycle's measured heat, which includes the film's condensation: 72% for Al₂O₃.", "In 97 random steps of this kind, searched with one potential, a second search with twice the tries found a path more than 0.1 eV lower, or one with no barrier, in 16, where barriers averaged 0.9 eV. Three slower ones hadn't ended, and neither search can find a mechanism that wasn't among its routes.", "On our structures, mostly of non-metals, VASP's single points repeated 133 of r²SCAN+rVV10's barriers to 0.008 eV on average (1% of their mean size), and 159 reaction energies to 0.012 eV (1%). A finer k-mesh moved such values by under 0.01 eV on average (under 1%), and by 0.17 eV at most.", "Energies are electronic ones, extrapolated to no smearing, with no zero-point, thermal or entropy terms and no spin–orbit coupling. They hold for this slab and coverage, and the slab's size wasn't varied for this case."], "doubts": ["Some of these results are doubtful; see the notes after them."], "reacting_bonds": {"where_the_product's_search_began": "at an OH bonded to one Hf, with that group's own hydrogen", "bonds_to_form": ["H124–N134", "Si127–O121"], "bonds_to_break": ["O121–H124"], "bonds_free_to_break_or_stay": ["Si127–N134"]}, "outcome": "No path for this step was found, so the barrier is unknown. One search ended thus: “The search hadn't ended after 540 DFT calculations.” The surface after the step is the product that the potential put first, relaxed by DFT. The lowest product found is another.", "values": [{"quantity": "barrier", "definition": "No path was found.", "eV": null}, {"quantity": "adsorption energy", "definition": "The energy of the adsorbed complex less that of the reactants apart. It's negative where the gas binds, before it reacts. Only places near the reacting sites were searched.", "eV": {"r²SCAN+rVV10": -1.02, "HSE06-D3(BJ)": -1.14, "rev-vdW-DF2": -0.81, "RPBE": 0.42, "ωB97M-V": -1.07}, "agreement": "The slab's 4 methods with dispersion agree on the sign, and span 0.33 eV, or 32% of r²SCAN+rVV10's value. RPBE, without dispersion, has the opposite sign to r²SCAN+rVV10."}, {"quantity": "reaction energy", "definition": "The energy of the products apart less that of the reactants apart. It's negative where the step releases energy.", "eV": {"r²SCAN+rVV10": -0.99, "HSE06-D3(BJ)": -1.03, "rev-vdW-DF2": -0.87, "RPBE": -0.69, "ωB97M-V": -0.99}, "agreement": "The slab's 4 methods with dispersion agree on the sign, and span 0.16 eV, or 16% of r²SCAN+rVV10's value. RPBE, without dispersion, has the same sign as r²SCAN+rVV10."}, {"quantity": "reaction energy to the lowest product found", "definition": "The same equation's energy, to the lowest product of a separate search over sites and conformers, which a learned potential proposed and DFT relaxed. No path to that product was calculated. This case's series take this value. Its route or site, before it relaxed: at an O atom bonded to three Hf, with the proton of a neighbour, an OH bonded to one Hf. In it O109 is bonded to Si127, Hf100, Hf107 and Hf97; O121 is bonded to Si127 and Hf97; Si127 is bonded to H129, H128, O121, O109, H130 and Hf97. It's the lower of the two in r²SCAN+rVV10, but in rev-vdW-DF2 and RPBE the product of the plain reaction energy lies lower.", "eV": {"r²SCAN+rVV10": -1.08, "HSE06-D3(BJ)": -1.2, "rev-vdW-DF2": -0.77, "RPBE": -0.34, "ωB97M-V": -0.99}, "agreement": "The slab's 4 methods with dispersion agree on the sign, and span 0.43 eV, or 40% of r²SCAN+rVV10's value. RPBE, without dispersion, has the same sign as r²SCAN+rVV10."}], "states": {"about": "All of these are r²SCAN+rVV10's, unless a key names another method. An atom's number is its place in the cell, and a bonded neighbour is any atom within about 1.3 times the sum of the covalent radii, which at a saddle can be a mere contact. Energies count from the surface before the step, with any arriving gas far away. Stiff vibrations are the harmonic ones above 1300 cm⁻¹, of the atoms around the reacting bonds alone. A slab's gap and edges are those of the whole thin slab at its k-points, surface states and underside included, so they aren't the material's own. Where a molecule has no bound empty level, its LUMO is a state of its box. The dipole is the whole cell's, and is positive where its positive end is on top.", "in_order": [{"state": "the surface before the step", "is": "a minimum", "lengths_Å": {"O121–H124": 0.96}, "stiff_vibrations_per_cm": [3840], "bonded_neighbours_Å": {"O121": "H124 0.96, Hf97 2.03", "H124": "O121 0.96"}, "bader_charges_e": {"O121": -1.25, "H124": 0.57}, "gap_eV": {"r²SCAN+rVV10": 4.86, "HSE06-D3(BJ)": 5.98}, "band_edges_from_the_vacuum_eV": {"r²SCAN+rVV10": {"highest_filled": -7.01, "lowest_empty": -2.15}, "HSE06-D3(BJ)": {"highest_filled": -7.74, "lowest_empty": -1.76}}, "dipole_e_Å": 0.01}, {"state": "the arriving gas", "is": "a molecule of SiC₆H₁₇N", "lengths_Å": {"Si127–N134": 1.72}, "stiff_vibrations_per_cm": [1375, 1408, 2146, 2210, 2216, 3000, 3030], "bonded_neighbours_Å": {"Si127": "H129 1.48, H130 1.48, H128 1.49, N134 1.72", "N134": "C132 1.47, C135 1.47, Si127 1.72"}, "bader_charges_e": {"Si127": 2.9, "N134": -1.54}, "homo_lumo_gap_eV": {"r²SCAN+rVV10": 4.97, "HSE06-D3(BJ)": 5.33}}, {"state": "the adsorbed complex", "is": "a minimum off the path, the lowest that was found with the gas whole, which may lie at another site", "energy_eV": -1.02, "lengths_Å": {"Si127–N134": 1.71, "H130–Hf107": 2.23, "H138–Hf100": 2.62}, "bonded_neighbours_Å": {"Hf100": "O79 1.98, O103 2.11, O109 2.12, O94 2.13, O112 2.13, O88 2.25", "Hf107": "O83 2.01, O96 2.05, O85 2.12, O116 2.15, O109 2.17, O114 2.24, H130 2.23", "Si127": "H129 1.48, H128 1.49, H130 1.50, N134 1.71", "H130": "Si127 1.50, Hf107 2.23", "N134": "C135 1.48, C132 1.48, Si127 1.71", "H138": "C131 1.09"}, "bader_charges_e": {"Hf100": 2.69, "Hf107": 2.71, "Si127": 2.91, "H130": -0.72, "N134": -1.55, "H138": -0.03, "sum over the atoms from the gas": 0.05}, "gap_eV": {"r²SCAN+rVV10": 3.92, "HSE06-D3(BJ)": 4.94}, "dipole_e_Å": 0.44, "other_bonds_since_the_reactants": "Hf107–H130 formed"}, {"state": "the surface after the step", "is": "a minimum", "lengths_Å": {"Si127–O121": 1.61}, "stiff_vibrations_per_cm": [2033, 2209, 2231], "bonded_neighbours_Å": {"O121": "Si127 1.61, Hf97 2.03", "Si127": "H128 1.48, H129 1.49, H130 1.52, O121 1.61"}, "bader_charges_e": {"O121": -1.54, "Si127": 2.96}, "gap_eV": {"r²SCAN+rVV10": 4.84, "HSE06-D3(BJ)": 5.96}, "band_edges_from_the_vacuum_eV": {"r²SCAN+rVV10": {"highest_filled": -7.0, "lowest_empty": -2.16}, "HSE06-D3(BJ)": {"highest_filled": -7.72, "lowest_empty": -1.76}}, "dipole_e_Å": 0.0, "other_bonds_since_the_reactants": "Hf101–H130 formed"}, {"state": "the leaving gas", "is": "a molecule of C₆H₁₅N", "lengths_Å": {"H124–N134": 1.02}, "stiff_vibrations_per_cm": [1309, 1337, 1346, 1494, 2899, 3012, 3471], "bonded_neighbours_Å": {"H124": "N134 1.02", "N134": "H124 1.02, C135 1.46, C132 1.46"}, "bader_charges_e": {"H124": 0.33, "N134": -1.04}, "homo_lumo_gap_eV": {"r²SCAN+rVV10": 5.03, "HSE06-D3(BJ)": 5.45}}]}, "structures": {"about": "Positions in Å of the reacting groups and the atoms that hold them, with the vacuum along +z. The slab is periodic in its plane, so two bonded atoms may be printed a cell apart. The minima and saddles are r²SCAN+rVV10's.", "the surface before the step": "Hf97 8.25 9.28 14.81; Hf101 5.15 10.57 14.81; O121 7.96 8.69 16.73; H124 8.75 8.65 17.29", "the surface after the step": "Hf97 8.27 9.31 14.78; Hf101 5.15 10.57 14.85; O121 8.01 9.21 16.80; Si127 7.01 10.01 17.77; H128 7.56 11.30 18.26; H129 6.57 9.16 18.90; H130 5.71 10.38 17.07"}, "notes_on_the_results": {"doubts": ["One of the potential's lowest adsorbed complexes reacted as DFT relaxed it, by this step or another, so there may be a way with no barrier, or a deeper well before the saddle."]}, "run_times": ["search for the step's paths with the learned potential PET-MAD and D3(BJ), 2 runs (151 atoms): 5,233 to 11,071 s each on 16 vCPUs (AMD EPYC).", "first guesses at the step's saddles with the learned potential PET-MAD and D3(BJ), 2 runs (151 atoms): 501 to 692 s each on 16 vCPUs (AMD EPYC).", "searches for saddles and their ends with a learned potential, and not DFT, 6 runs (151 atoms): 20 to 506 s each on one shared H100.", "turning groups about their bonds, with no energies, 2 runs: 3 s each on 4 vCPUs (AMD EPYC).", "relaxations with a learned potential, and not DFT, 3 runs (129 to 151 atoms): 33 to 50 s each on one shared H100.", "checks of the proposed structures with the learned potential PET-MAD and D3(BJ), 3 runs (151 atoms): 150 to 726 s each on 8 vCPUs (AMD EPYC, Intel Xeon).", "r²SCAN+rVV10 relaxation in our DFT code, with the learned potential PET-MAD choosing the steps, 13 runs (126 to 151 atoms): 46 to 312 s each on 16 vCPUs (AMD EPYC, AMD EPYC 9755, Intel Xeon).", "r²SCAN+rVV10 single point in our DFT code, with a search for lower electronic states, 13 runs (126 to 151 atoms): 105 to 429 s each on 16 vCPUs (AMD EPYC, Intel Xeon).", "r²SCAN+rVV10 relaxation of a molecule in our DFT code, with the learned potential PET-MAD choosing the steps, 3 runs (22 to 25 atoms): 45 to 118 s each on 8 vCPUs (AMD EPYC, Intel Xeon).", "r²SCAN+rVV10 single point of a molecule in our DFT code, with a search for lower electronic states, 3 runs (22 to 25 atoms): 51 to 89 s each on 8 vCPUs (AMD EPYC, Intel Xeon).", "r²SCAN+rVV10 search for saddles and their ends in our DFT code, with the learned potential PET-MAD choosing the steps, 2 runs (151 atoms): 20,753 to 21,237 s each on 16 vCPUs (AMD EPYC, Intel Xeon).", "search for the lowest product with the learned potential PET-MAD and D3(BJ) (151 atoms): 424 s on 16 vCPUs (Intel Xeon).", "rev-vdW-DF2 single point in our DFT code, with a search for lower electronic states, 5 runs (126 to 151 atoms): 68 to 150 s each on 16 vCPUs (AMD EPYC, Intel Xeon).", "RPBE single point in our DFT code, with a search for lower electronic states, 5 runs (126 to 151 atoms): 55 to 252 s each on 16 vCPUs (AMD EPYC, Intel Xeon).", "HSE06-D3(BJ) single point in our DFT code, with a search for lower electronic states, 4 runs (129 to 151 atoms): 25 to 30 s each on one H100.", "ωB97M-V single point in our DFT code, with a search for lower electronic states, 4 runs (129 to 151 atoms): 54 to 64 s each on one H100.", "rev-vdW-DF2 single point of a molecule in our DFT code, with a search for lower electronic states, 2 runs (22 to 25 atoms): 30 to 93 s each on 8 vCPUs (AMD EPYC, Intel Xeon).", "RPBE single point of a molecule in our DFT code, with a search for lower electronic states, 2 runs (22 to 25 atoms): 18 to 51 s each on 8 vCPUs (AMD EPYC, Intel Xeon).", "HSE06-D3(BJ) single point of a molecule in our DFT code, with a search for lower electronic states (25 atoms): 13 s on one H200.", "ωB97M-V single point of a molecule in our DFT code, with a search for lower electronic states (25 atoms): 18 s on one H200.", "HSE06-D3(BJ) single point of a molecule in our DFT code, with a search for lower electronic states (22 atoms): 13 s on one H100.", "ωB97M-V single point of a molecule in our DFT code, with a search for lower electronic states (22 atoms): 15 s on one H100.", "HSE06-D3(BJ) single point in our DFT code, with a search for lower electronic states (126 atoms): 18 s on one H200.", "ωB97M-V single point in our DFT code, with a search for lower electronic states (126 atoms): 56 s on one H200.", "r²SCAN+rVV10 force constants by finite differences in our DFT code, 4 runs (126 to 151 atoms): 236 to 1,661 s each on 16 vCPUs (AMD EPYC, Intel Xeon).", "r²SCAN+rVV10 force constants by finite differences in our DFT code, 2 runs (22 to 25 atoms): 403 to 587 s each on 8 vCPUs (AMD EPYC, Intel Xeon)."]}